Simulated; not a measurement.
{"material": "amorphous Al₈₀Ge₂₀ oxide", "nominal_atomic_percent": {"Al": 30.77, "Ge": 7.69, "O": 61.54}, "how_its_cells_were_made": "The learned potential PET-MAD-S 1.6 cooled 6 melts of about 98 atoms (starting temperature 3000 to 3600 K) at 67 to 79 K/ps, with its pressure corrected to DFT's, to 45% of their starting temperature, and then to 300 K in a few ps. VASP, in r²SCAN+rVV10 without spin, then relaxed each glass's atoms and volume at 0 K. Springs kept the hot anions from pairing. So fast a quench leaves more disorder than a real glass has, and the composition may really crystallise or unmix.", "cells": 6, "density": {"method": "The volume that VASP's r²SCAN+rVV10 gave after the learned potential's quench.", "known_error": "It was 4% from the measured density (root mean square) in 45 oxide glasses and dense films.", "g_per_cm3": 3.57}, "thermal_conductivity": {"method": "Calculated by the harmonic theory of Allen and Feldman, in r²SCAN+rVV10 without spin, by our plane-wave PAW DFT code. That relaxed each cell's atoms again at its volume, to 0.003 eV/Å, and found its force constants by perturbation theory, at 500 eV and Γ. They were interpolated to 4×4×4 wavevectors, with the long-ranged forces of the Born charges. A mode's diffusivity sums its couplings to the others by the heat flux, and we gave that sum's delta function a Gaussian's standard deviation of 1.5 to 1.6 meV, which is four spacings of the lower half of the modes. The modes have Bose–Einstein statistics, and the structure is frozen at every temperature. Anharmonicity, the long free paths of sound waves, any electrons' heat and a film's interfaces are left out.", "known_error": "It usually reads low, and it failed its check on films. For about 55 bulk oxide glasses at room temperature, it gave a median 0.8 of the measured value, and 0.65 to 1.1 for eight in ten. About a quarter of those were measured as diffusivities, which we multiplied by our own heat capacities. For 19 oxide and nitride films the median was 0.8 too, but that range was 0.5 to 1.6, and it predicted the changes between one laboratory's films no better than assuming none. In–Zn and In–Ga–Zn oxides read 0.45 to 0.75, and no oxide of Hf or Zr could be checked. Other temperatures are nearly unchecked, and the cold values can be much lower still, as Si₃N₄'s was at 100 K.", "numerical_tests": "In tests on three to fourteen oxide cells each, other k-points, a higher cutoff or HSE06 moved the value at 300 K by under 2%. Twice the atoms moved Al₂O₃'s by 2%, and SiO₂'s by −1 ± 8%. VASP's force constants, with our own sum, agreed within 3% in two cells.", "cautions": ["Some of these results are doubtful; see the notes after them."], "at_300_k_w_per_m_k": 1.27, "its_standard_error_over_the_cells": 0.04, "by_cell_at_300_k_w_per_m_k": {"1": 1.12, "2": 1.24, "3": 1.33, "4": 1.37, "5": 1.22, "6": 1.33}, "thermal_diffusivity_at_300_k_mm2_per_s": 0.515, "by_temperature_w_per_m_k": {"100 K": 0.502, "150 K": 0.78, "200 K": 0.993, "250 K": 1.15, "300 K": 1.27, "400 K": 1.42, "500 K": 1.5, "600 K": 1.56}, "notes_on_the_results": {"cautions": ["In cells 3 and 4, halving or doubling the Gaussian changes the value at 100 K by 10 to 11%."]}}, "minimum_thermal_conductivity": {"method": "Cahill and Pohl's formula, for comparison, with the speeds of sound from Voigt's averages of VASP's r²SCAN+rVV10 elastic constants. For those a learned potential proposed how the ions follow a strain.", "known_error": "For about 75 oxides and nitrides, the value at 300 K was a median 1.0 times the measured one, and 0.7 to 1.6 for eight in ten. Such cells' Young's moduli average about a fifth under the measured ones, so the speeds are probably a tenth low.", "longitudinal_and_transverse_speeds_km_per_s": [7.34, 3.93], "at_300_k_w_per_m_k": 1.3, "at_high_temperature_w_per_m_k": 1.7}, "thermodynamics": {"method": "Our harmonic sums over the same r²SCAN+rVV10 modes of our DFT code, at constant volume.", "known_error": "They weren't checked against measurements. They leave out anharmonicity, expansion, the glass transition and the configurational entropy.", "heat_capacity_j_per_g_k": {"100 K": 0.209, "150 K": 0.361, "200 K": 0.493, "250 K": 0.602, "300 K": 0.688, "400 K": 0.807, "500 K": 0.879, "600 K": 0.925}, "vibrational_entropy_at_300_k_j_per_k_and_mole_of_atoms": 13.9, "zero_point_energy_mev_per_atom": 88.6}, "vibrations": {"method": "Our sums over the same harmonic r²SCAN+rVV10 modes and Allen–Feldman diffusivities of our DFT code, with the cells pooled. A participation ratio is 1 where all atoms share a mode's energy equally.", "known_error": "They weren't checked against measurements. In four cells of various glasses, VASP's wavenumbers agreed within about 5 cm⁻¹ (root mean square). So small a cell describes the lowest band poorly, and overstates a localised mode's participation ratio.", "columns": ["per cent of the modes", "their mean diffusivity in mm²/s", "per cent of the conductivity at 300 K", "their mean participation ratio at Γ", "per cent of the infrared intensity at Γ, by the Born charges of every cell"], "by_wavenumber_per_cm": {"0 to 100": [3.0, 1.139, 9.9, 0.29, 0.3], "100 to 200": [11.7, 0.651, 21.5, 0.41, 1.9], "200 to 300": [14.9, 0.572, 22.4, 0.48, 5.6], "300 to 400": [14.4, 0.535, 18.2, 0.48, 10.9], "400 to 500": [12.0, 0.456, 11.3, 0.44, 11.6], "500 to 600": [11.6, 0.377, 7.6, 0.41, 16.1], "600 to 700": [10.3, 0.293, 4.3, 0.34, 19.7], "700 to 800": [8.6, 0.249, 2.4, 0.26, 17.7], "800 to 900": [8.1, 0.239, 1.7, 0.21, 10.4], "900 to 1000": [4.7, 0.2, 0.6, 0.11, 4.9], "1000 to 1100": [0.6, 0.102, 0.0, 0.03, 1.0]}}, "dielectric_response": {"method": "Perturbation theory in r²SCAN+rVV10 by our DFT code, on a shifted 2×2×2 mesh, with the ions' part from the harmonic modes at Γ. One soft mode can dominate that part in a cell, so these are medians over every cell.", "known_error": "These weren't themselves checked against measurements. In 356 oxide cells both constants were a median 2% above those of a method in VASP, whose static constant erred by about 25% against measured oxides. That one was 1.6 to 1.8 times too high for five of nine films with much La or Zr, and only 0.4 to 0.6 of the four highest measured constants, those of Nb₂O₅, SrTa₂O₆, LaLuO₃ and a bismuth borate.", "electronic_dielectric_constant": 2.93, "static_dielectric_constant": 8.59, "mean_born_charges_e": {"Al": 2.83, "Ge": 3.35, "O": -1.83}}, "run_times": ["r²SCAN+rVV10 relaxation, perturbation theory with a field and Allen–Feldman sums in our DFT code, 6 runs (96 to 99 atoms): 302 to 406 s each on 16 vCPUs (AMD EPYC)."]}